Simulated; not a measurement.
{"formula": "Lu6Ge4O17", "space_group": "P2/c", "property": "point defect", "of": {"defect": "Sb on Ge's site", "site": ["Ge", "4g", 0.2764, 0.0761, 0.229]}, "method": {"name": "DD-RSH-CAM supercell at one k-point, with the atoms held where r²SCAN left them after a search in PBEsol, and corrected for its size", "program": "Our DFT code for the hybrid's energies, with VASP 6.6.1 for the search and the defect's orbitals, our DFT code for the band gap and the permittivities, and pydefect 0.10.1 for the correction", "known_error": "Seventeen donors' levels were 0.19 eV from measured ones on average, but the six deeper than 0.1 eV were 0.4 off and the worst 1.7. Those checks against measurement, and any on this hybrid's levels in the notes, took its energies from VASP, and weren't repeated with our DFT code's, which are used here."}, "notes": ["Only the nearest neighbours are listed, so longer bonds may be left out.", "In our tests on nine oxides of Zn, Cd or main-group metals, DD-RSH-CAM's gap was always wider than the measured one, by 0.7 eV on average. So this gap may be too wide, and levels may lie nearer one edge or both than is given.", "The remaining notes are on the crystal's structure and ground state.", "The gap in r²SCAN is typically 20 to 30% too narrow, by our tests."], "caution": "Some of these results are doubtful; see the notes after them.", "structure": {"cell": {"a": 10.89, "b": 6.868, "c": 10.528, "beta": 111.58}, "sites": [["Lu", "4g", 0.073, 0.1617, 0.4266], ["Lu", "4g", 0.3304, 0.4053, 0.6946], ["Lu", "4g", 0.4515, 0.2533, 0.0256], ["Ge", "4g", 0.117, 0.3613, 0.8967], ["Ge", "4g", 0.2764, 0.0761, 0.229], ["O", "2e", 0, 0.5296, 0.25], ["O", "4g", 0.0549, 0.1558, 0.9488], ["O", "4g", 0.1286, 0.1426, 0.2482], ["O", "4g", 0.1461, 0.4477, 0.5128], ["O", "4g", 0.2573, 0.1122, 0.6119], ["O", "4g", 0.2597, 0.3239, 0.8623], ["O", "4g", 0.344, 0.2764, 0.1722], ["O", "4g", 0.4005, 0.0222, 0.3872], ["O", "4g", 0.4855, 0.4229, 0.6126]], "relaxed_in": "r²SCAN", "starting_structure": "a measured one from the Crystallography Open Database"}, "values": {"host_band_gap_eV": 7.17, "stable_charges": [1, -1], "transition_levels": [{"charges": "+1/-1", "above_valence_band_eV": 5.04, "below_conduction_band_eV": 2.13}]}, "ground_state": {"method": "r²SCAN", "program": "our DFT code", "energy_above_hull_meV_per_atom": 14, "magnetic_order": "none"}, "notes_on_the_results": {"notes": ["Charges from +1 to −1 were calculated, in a supercell of 108 atoms whose images lie 12.0 Å apart. There, at one mean-value k-point, away from Γ, VASP relaxed 13 defect structures with PBEsol, and then, with r²SCAN, the best at each charge that the defect held. A relaxation stops, often at its first step in the second functional, once it is predicted to gain under 4 meV more in the first or 8 meV in the second, and that gain is counted. One that runs out of steps may have up to 50 meV left. The size correction (after Kumagai and Oba) uses a static permittivity of 9.1 to 12.0 by axis. Of two sites it is on the one that is lowest at a charge of +1, by 0.13 eV in PBEsol. Its other charges were started only there, and on another site its levels may differ.", "VASP then ran DD-RSH-CAM on three of the defect's structures and on the perfect cell, with the atoms held. Those are the states that were stable in r²SCAN or might become so, and the hybrid hasn't tested any other charge. The valence-band top is the perfect cell's highest level, moved by r²SCAN's step from its k-point to the true top, and the gap of 7.2 eV is DD-RSH-CAM's by our DFT code. DD-RSH-CAM's share of exact exchange falls from 100% at short range to 29% at long range, which is the inverse of the crystal's electronic permittivity, and is half way between at 0.3 Å. Our DFT code then ran each of VASP's DD-RSH-CAM supercells again, with its own PAW files, starting from VASP's spins, and sought no other spin. The hybrid's energies and forces, the potentials for its size corrections and the perfect cell's levels are all our DFT code's. VASP's runs give only the shapes and heights of the defect's orbitals, which decide whether a state counts, and the atoms' shares of the spin.", "As the Fermi level rises through the gap, the defect's charge goes from +1 to −1. (+1/−1) lies 5.04 eV above the valence-band top and 2.13 eV below the conduction-band bottom. It takes more than one electron at once (negative U), and there the charge 0 lies 0.12 eV higher.", "Counting from the valence-band top, the study from r²SCAN's energies, in HSE06's gap of 5.4 eV, has (+1/−1) at 3.38 eV. That puts (+1/−1) 1.99 eV below HSE06's conduction-band bottom. That study's figures are by VASP.", "At a charge of +1, it has 4 O at 1.87 to 1.90 Å, where Ge had 4 O at 1.76 Å. At a charge of −1, it has 3 O at 1.96 Å, where Ge had 4 O at 1.76 Å (of which 1 O is now 2.96 Å away), and lies 0.3 Å off the site, and one O atom has moved 1.5 Å away from the defect's site.", "At a charge of −1, DD-RSH-CAM leaves a force of 1.6 eV/Å, net of any in the perfect cell, on an atom, so that state might gain up to some tenths of an eV by relaxing."]}, "run_times": {"this_property": ["Our DFT code, r²SCAN DFPT permittivity and Born charges with their ground state (54 atoms, 18 k-points, further k-points of its own for the field's response): 2.7 min on 16 vCPUs (AMD EPYC).", "Our DFT code, RPA@r²SCAN dielectric matrix at one q-point with its ground state (54 atoms, 2 k-points, 3,054 empty bands, 100 eV screening cutoff): 4.3 min on 16 vCPUs (AMD EPYC).", "Our DFT code, DD-RSH-CAM single point (54 atoms, 12 k-points): 9.2 min on 32 vCPUs (AMD EPYC).", "Our DFT code, DD-RSH-CAM's screened stand-in single point with band energies (54 atoms, 12 k-points, bands at 2 k-points): 8.8 min on 32 vCPUs (AMD EPYC).", "Our DFT code, r²SCAN single point (54 atoms, 18 k-points): 12 s on 16 vCPUs (AMD EPYC).", "Our DFT code, HSE06 single point with band energies (54 atoms, 12 k-points, bands at 2 k-points): 5.2 min on 32 vCPUs (AMD EPYC).", "Our DFT code, r²SCAN single point with band energies (54 atoms, 45 k-points, bands at 4 k-points): 24 s on 16 vCPUs (AMD EPYC).", "Our DFT code, r²SCAN DFPT Γ-point phonons, permittivity and Born charges with their ground state (54 atoms, 18 k-points, further k-points of its own for the field's response): 8.8 min on 16 vCPUs (AMD EPYC).", "pydefect, finite-size charge corrections, 14 runs: 2 to 3 s each on 4 vCPUs, summing to 38 s.", "pydefect, finite-size charge corrections, 2 runs: 2 to 4 s each on 16 vCPUs.", "Our DFT code, DD-RSH-CAM single point of a supercell, 4 runs (108 atoms, 1 k-point): from 6.0 min to 15 min (spin-polarised) on 16 vCPUs (Intel Xeon), summing to 34 min.", "Its runs, timed or not, include those on the perfect crystal, and the semilocal search for the defect's structures."]}}